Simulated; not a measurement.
{"formula": "C4H12N6O3", "space_group": "P-1", "property": "refractive index and optical absorption", "method": {"name": "r²SCAN+rVV10 by independent particles, moved to HSE06's gap, without excitons, local fields, phonons or spin–orbit coupling", "program": "dft", "known_error": "In our tests on three crystals of molecules or rare-gas atoms the refractive index was 6 to 9% too high, partly because their relaxed cells are denser than the measured ones."}, "notes": ["Local fields, which are strong in a molecule or a molecular ion, would lower the index most along its bonds, and can halve the birefringence, though they hardly changed a carbonate's.", "The nitrate ion also absorbs light near 4.1 eV, by an excitation within the ion, which a band gap leaves out (in water at 303 nm: Holliman et al., 2017, Sci. Rep. 7, 11105).", "The onsets rest on HSE06's gap, which is too narrow in such crystals, and leave out excitons, which lower a real edge and so take back much of that error, or reverse it. In our two tests, that gap lay 0.3 and 0.4 eV above the measured edge of absorption.", "Coordinates of k are in the reciprocal axes of the conventional cell.", "The remaining notes are on the crystal's structure and ground state.", "In a crystal of molecules, the gap in r²SCAN+rVV10 was typically 35 to 45% narrower than by G₀W₀ in our tests."], "values": {"refractive_index_at_long_wavelengths": 1.64, "electronic_permittivity": 2.69, "refractive_index_at_589_nm": 1.66, "refractive_index_at_589_nm_by_polarisation": {"at 41° from a": 1.53, "at 34° from b": 1.66, "at 20° from c": 1.79}, "birefringence_at_long_wavelengths": 0.238, "birefringence_at_589_nm": 0.26, "abbe_number": 37, "onset_of_direct_absorption_at_1_per_μm_eV": 4.93, "onset_above_band_gap_eV": 0.09, "onset_of_direct_absorption_at_10_per_μm_eV": 5.75, "direct_absorption_at_589_nm_per_μm": 0, "efficiency_of_an_ideal_solar_cell_0.5_μm_thick_by_direct_absorption_percent": 0.0}, "structure": {"cell": {"a": 6.997, "b": 7.465, "c": 8.686, "alpha": 77.51, "beta": 73.39, "gamma": 85.83}, "sites": [["C", "2i", 0.1167, 0.3915, 0.2809], ["C", "2i", 0.2544, 0.5573, 0.9943], ["C", "2i", 0.3185, 0.6645, 0.2194], ["C", "2i", 0.3367, 0.7546, 0.4565], ["H", "2i", -0.0393, 0.4237, 0.2836], ["H", "2i", 0.133, 0.3791, 0.4035], ["H", "2i", 0.1381, 0.6506, 0.9614], ["H", "2i", 0.1339, 0.9215, 0.3687], ["H", "2i", 0.158, 0.262, 0.2399], ["H", "2i", 0.2111, 0.9952, 0.519], ["H", "2i", 0.2368, 0.423, 0.9705], ["H", "2i", 0.3372, 0.8659, 0.0102], ["H", "2i", 0.3999, 0.6107, 0.9191], ["H", "2i", 0.4114, 0.8134, 0.6488], ["H", "2i", 0.4628, 0.9059, 0.1466], ["H", "2i", 0.5167, 0.6071, 0.5866], ["O", "2i", 0.1035, 0.1384, 0.6861], ["O", "2i", 0.1235, 0.1687, 0.924], ["O", "2i", 0.3262, 0.9833, 0.7927], ["N", "2i", 0.1818, 0.0983, 0.8024], ["N", "2i", 0.2295, 0.9105, 0.4383], ["N", "2i", 0.2441, 0.5359, 0.1669], ["N", "2i", 0.3456, 0.6248, 0.3699], ["N", "2i", 0.384, 0.8202, 0.1126], ["N", "2i", 0.4329, 0.7245, 0.5719]], "relaxed_in": "r²SCAN+rVV10", "starting_structure": "a measured one from the Crystallography Open Database"}, "ground_state": {"method": "r²SCAN+rVV10", "program": "dft", "energy_above_hull_meV_per_atom": 258, "magnetic_order": "none"}, "notes_on_the_results": {"notes": ["Every transition is moved up by 1.12 eV, which makes the least direct gap 4.92 eV, as in HSE06. The band gap in HSE06 is 4.84 eV, and without phonons nothing is absorbed between the two.", "The transition across r²SCAN+rVV10's least direct gap, at a point near k = (0.49, 0.14, 0.46), is weak: its Kane energy 2|p|²/m is 0.04 eV, as a mean over polarisations. The first transition at that point whose mean Kane energy is 1 eV or more lies 0.83 eV higher.", "Some polarisation reaches 1 per μm at 4.92 eV, and at 5.59 eV all of them do, a spread of 0.67 eV. The first polarisation lies at 26° from b and the last at 23° from b, 41° apart. In between, the strongest absorption falls back to 0.55 per μm, at 5.28 eV.", "Up to 12 eV, the mean ε₂, smoothed by 0.1 eV, has peaks of 0.23 at 5.1 eV, 3.4 at 6.1 eV, 5.6 at 6.9 eV and 1.3 at 8.2 eV.", "The remaining notes are on the crystal's structure and ground state.", "Its volume ends 6% smaller than in the measured structure from which it began. The calculation leaves out thermal and zero-point expansion."]}, "run_times": {"this_property": ["HSE06 single point with band energies (50 atoms, 18 k-points, bands at 7 k-points): 21 s on 16 vCPUs (AMD EPYC).", "r²SCAN+rVV10 single point with independent-particle optics (50 atoms, 48 k-points, 187 bands, k·p interpolation between the k-points): 22 s on 16 vCPUs (AMD EPYC).", "r²SCAN+rVV10 single point with independent-particle optics (50 atoms, 48 k-points, 1 k-point for the optics, 72 empty bands): 35 s on 16 vCPUs (Intel Xeon).", "Together these used 21 vCPU-minutes."]}}